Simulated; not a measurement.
{"formula": "SrNi2Si", "space_group": "P6_3/mmc", "property": "electric field gradients and quadrupole couplings", "method": {"name": "r²SCAN", "program": "our DFT code", "known_error": "In our tests on 74 crystals, 83 quadrupole couplings of various elements lay typically 10% from the measured ones, and within 25% four times in five, though small ones can be far off."}, "notes": ["The gradients are for atoms at rest. Vzz is the tensor's principal value of largest size. A coupling is the size of eQVzz/h, for the isotope's tabulated quadrupole moment Q (Stone, IAEA, INDC(NDS)-0833, 2021).", "The gradient at Ni is less sure than the known error says. In our repeats of gradients over 0.3 × 10²¹ V/m² that passed our other checks, our DFT code's and VASP's sizes differed by over a quarter at 17 of 48 sites of Ni and 12 of 44 of Ir, against 4% of all others."], "caution": "Some of these results are doubtful; see the notes after them.", "structure": {"cell": {"a": 4.007, "c": 10.517}, "sites": [["Sr", "2c", "1/3", "2/3", 0.25], ["Ni", "4f", "1/3", "2/3", 0.533], ["Si", "2a", 0, 0, 0]], "relaxed_in": "r²SCAN", "starting_structure": "a calculated one from the Alexandria database"}, "values": {"sites": {"Sr": {"Vzz_1e21_V_per_m2": -10.5, "asymmetry": 0.0, "isotope": "87Sr", "quadrupole_coupling_size_MHz": 77.2, "highest_NQR_line_MHz": 12.9}, "Ni": {"Vzz_1e21_V_per_m2": 4.52, "asymmetry": 0.0, "Vzz_axis": "along c", "isotope": "61Ni", "quadrupole_coupling_size_MHz": 17.7, "highest_NQR_line_MHz": 8.85}, "Si": {"Vzz_1e21_V_per_m2": 5.47, "asymmetry": 0.0}}}, "ground_state": {"method": "r²SCAN", "program": "our DFT code", "energy_above_hull_meV_per_atom": 13, "magnetic_order": "none"}, "notes_on_the_results": {"notes": ["By Löwdin's projections, Ni's d orbitals hold 8.92 electrons, and dxy + dx²−y² − (dxz + dyz)/2 − dz² is −0.15, with z along the axis of Vzz. These counts move charge from anions to cations, so they compare only between sites with like neighbours, and to about 0.03 electron. A positive imbalance makes Vzz more positive, but uneven p orbitals, which aren't counted, often outweigh it.", "At Sr and Si, a coarser mesh of k-points may change the gradient by up to a quarter, or by 0.04 × 10²¹ V/m² where it is small.", "The remaining notes are on the crystal's structure and ground state.", "The crystal lies 13 meV per atom above another structure of this formula, one from OQMD in space group Pmmn."]}, "run_times": {"this_property": ["Our DFT code, r²SCAN single point with electric field gradients (8 atoms, 3,200 k-points): 19 s on 16 vCPUs (Intel Xeon).", "Our DFT code, r²SCAN single point with electric field gradients (8 atoms, 1,536 k-points): 35 s on 4 vCPUs (Intel Xeon).", "Our DFT code, r²SCAN single point (8 atoms, 720 k-points): 29 s on 4 vCPUs (Intel Xeon).", "Together these used 9.3 vCPU-minutes."]}}